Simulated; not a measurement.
{"formula": "Li2TlHgF8", "space_group": "I-4m2", "property": "effective masses", "method": {"name": "r²SCAN without spin–orbit coupling or phonons, as the bare bands' conductivity masses, averaged over each edge's carriers at 300 K", "program": "The DFT code and BoltzTraP2 26.3.1"}, "notes": ["A carrier's mass is the harmonic mean over directions.", "The distance to the next band is the least at one k-point, among the states within 0.1 eV of the edge.", "Spin–orbit coupling on its heavy atoms can change the masses markedly.", "The moments are held in their order, which a real crystal may have lost at 300 K. Another order, even of nearly the same energy, can halve or double a heavy mass.", "Values are capped at 50 mₑ. A heavier mass is only rough, and the interpolation's noise can make it far too light.", "The remaining notes are on the crystal's structure and ground state.", "r²SCAN can choose the wrong magnetic order, or give one to a crystal that really has none."], "caution": "Some of these results are doubtful; see the notes after them.", "values": {"electron_mass_mₑ": 13, "electron_masses_by_direction_mₑ": {"in the ab plane": 8.9, "along c": "over 50"}, "electron_density_of_states_mass_mₑ": 22, "effective_density_of_conduction_states_at_300_K_per_cm3": 2.7e+21, "distance_to_the_next_conduction_band_of_its_spin_eV": 3.03, "hole_mass_mₑ": 2.1, "hole_masses_by_direction_mₑ": {"in the ab plane": 1.4, "along c": "over 50"}, "hole_density_of_states_mass_mₑ": 5.5, "effective_density_of_valence_states_at_300_K_per_cm3": 3.2e+20, "distance_to_the_next_valence_band_of_its_spin_eV": 0.14}, "structure": {"cell": {"a": 6.756, "c": 6.965}, "sites": [["Li", "2a", 0, 0, 0], ["Li", "2c", 0, 0.5, 0.25], ["Tl", "2b", 0, 0, 0.5], ["Hg", "2d", 0, 0.5, 0.75], ["F", "8i", 0.1913, 0, 0.2002], ["F", "8i", 0.308, 0, 0.564]], "relaxed_in": "r²SCAN", "starting_structure": "a calculated one from the Alexandria database"}, "ground_state": {"method": "r²SCAN", "program": "dft", "energy_above_hull_meV_per_atom": 46, "magnetic_order": "antiferromagnetic"}, "notes_on_the_results": {"notes": ["Electrons: 8.92 mₑ in the ab plane and 3400 along c, with a harmonic mean of 13.4. Their density-of-states mass, with all bands and valleys, is 22.3 mₑ. At the edge's own wavevector, the next band of its spin lies 4.15 eV higher. Among the states within 0.1 eV of the edge, that vertical distance falls to about 3.03 eV.", "Holes: 1.43 mₑ in the ab plane and 120 along c, with a harmonic mean of 2.13. Their density-of-states mass, with all bands and valleys, is 5.47 mₑ. At the edge's own wavevector, the next band of its spin lies 0.36 eV lower. Among the states within 0.1 eV of the edge, that vertical distance falls to about 0.14 eV.", "The gap of these bands, 0.69 eV, is well under HSE06's, 1.81, so their edges may be other states than the real ones, or have other shapes.", "The magnetic cell is twice as large as the crystal's primitive cell. That folds the bands, so the next band can be the same one, brought from another wavevector.", "The remaining notes are on the crystal's structure and ground state.", "At its size, the gap in r²SCAN is typically 20 to 40% too narrow, by our tests, and can be under half the real one."], "on_the_method": {"known_error": "We have no test on magnets or on bands as narrow as its electrons', whose masses depend strongly on the functional, and whose real carriers often hop as small polarons."}}, "run_times": {"this_property": ["r²SCAN single point with band energies, 6 runs (24 atoms, 128 k-points, spin-polarised): from 9 s (bands at 1 k-point) to 3.0 min (bands at 246 k-points) on 16 vCPUs, summing to 7.7 min.", "BoltzTraP2, band interpolation and Boltzmann transport (24 atoms, 14 bands, 508 irreducible k-points): 7 s on 4 vCPUs (AMD EPYC).", "Together these used 2.1 vCPU-hours."]}}